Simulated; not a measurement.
{"formula": "K3Fe2Br8", "space_group": "P-1", "property": "band gap", "method": {"name": "HSE06, without phonons or spin–orbit coupling", "program": "The DFT code, with its own PAW data", "known_error": "In our tests on 44 magnetic insulators of 3d metals, HSE06 missed the measured gap, mostly an edge of absorption, by 0.7 eV on average, and was usually too wide."}, "notes": ["HSE06 can hold up moments and open a false gap in a compound that is really a metal, as many with one d electron or a mixed valence are.", "The remaining notes are on the crystal's structure and ground state.", "r²SCAN+U+rVV10 can choose the wrong magnetic order, or give one to a crystal that really has none.", "With a U, an order of the d orbitals can distort a crystal far more than it really does."], "caution": "The crystal's structure or ground state is in some doubt; see the notes after the results.", "values": {"band_gap_eV": 0.87, "gap_type": null, "least_direct_gap_eV": null, "sizes_of_the_largest_moments_within_atomic_spheres_μB": {"Fe": 4.04, "Br": 0.17}}, "structure": {"cell": {"a": 7.397, "b": 7.417, "c": 9.925, "alpha": 111.57, "beta": 90.21, "gamma": 119.52}, "sites": [["K", "1a", 0, 0, 0], ["K", "2i", 0.2009, 0.4023, 0.6014], ["Fe", "2i", 0.4093, 0.8154, 0.2212], ["Br", "2i", 0.2002, 0.5243, 0.3046], ["Br", "2i", 0.2165, 0.0142, 0.6878], ["Br", "2i", 0.3227, 0.6404, 0.9569], ["Br", "2i", 0.3303, 0.1105, 0.3119]], "relaxed_in": "r²SCAN+U+rVV10 (U = 2.5 eV on Fe)", "starting_structure": "a calculated one from the Alexandria database"}, "ground_state": {"method": "r²SCAN+U+rVV10", "program": "dft", "energy_above_hull_meV_per_atom": 55, "band_gap_eV": 0.0, "magnetic_order": "antiferromagnetic", "kind_of_order_is_decided_in_this_method": false}, "notes_on_the_results": {"notes": ["The band edges were sought over the whole zone, but the least direct gap wasn't.", "HSE06's state is the lowest that the DFT code found in a search among other orbitals, spin states and valences, in the ground state's cell and magnetic order.", "It lies 11 meV per atom below the state that HSE06 reaches without a search, which has no gap.", "Atoms of Fe whose moments are alike in size in r²SCAN+U+rVV10, at about 3.74 μB, have from 3.57 to 4.03 μB in it.", "Its electrons have less symmetry than the structure, which wasn't relaxed in that state.", "A distortion would probably widen the gap.", "The search can miss a lower state, and doesn't try orders of the charges or orbitals that need a larger cell.", "The gap is from a k-mesh of 8 points, and changes by under 1% on one of 36.", "The structure was relaxed as a metal's, since r²SCAN+U+rVV10 leaves it no gap.", "The remaining notes are on the crystal's structure and ground state.", "The crystal's relaxation began in space group R-3m with 13 atoms in the primitive cell, and didn't keep that symmetry.", "The magnetic order is undecided, since the lowest states are too close to rank with confidence.", "The ground state's Fermi level lies less than 0.1 eV above a gap of about 1.0 eV, with 2 electrons between them for every 26 atoms, and less than 0.1 eV below a gap of about 1.7 eV, with 2 holes between them for every 26 atoms.", "The crystal comes out as a metal with its U, which suits insulators: a U favours moments, and an order of charges or orbitals that would open a gap can be missed."]}, "run_times": {"this_property": ["HSE06 single point (26 atoms, 8 k-points, spin-polarised): 1.7 min on 16 vCPUs (Intel Xeon).", "HSE06 search for a lower state of the electrons (26 atoms, 8 k-points, spin-polarised): 41 min on 16 vCPUs (Intel Xeon).", "HSE06 single point with a search for the band edges (26 atoms, 8 k-points, spin-polarised): 12 min on 16 vCPUs (Intel Xeon).", "HSE06 single point with a search for the band edges, on a denser k-mesh (26 atoms, 36 k-points, spin-polarised): 12 min on 16 vCPUs (Intel Xeon).", "Together these used 18 vCPU-hours."]}}